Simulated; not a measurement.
{"formula": "LiTlZnS2", "space_group": "I-4m2", "property": "spin–orbit splittings at the band edges", "method": {"name": "r²SCAN with spin–orbit coupling", "program": "dft", "known_error": "In our tests on 11 semiconductors with no atom heavier than tellurium, r²SCAN's split-off energies were typically 5% under the measured ones (in Carrier and Wei, arXiv:cond-mat/0403409), while its gaps are usually too narrow, and its spin splittings have had only one test against measurement (Sakano et al., arXiv:1205.3005)."}, "notes": ["The bands, and so the gap, were made self-consistent with spin–orbit coupling, with no atom moved.", "Coordinates of k are in the reciprocal axes of the conventional cell.", "The remaining notes are on the crystal's structure and ground state.", "The gap in r²SCAN is typically 20 to 30% too narrow, by our tests.", "With spin–orbit coupling a gap in r²SCAN is usually too narrow, so it needn't be nearer the real one than the gap without."], "structure": {"cell": {"a": 3.95, "c": 13.284}, "sites": [["Li", "2a", 0, 0, 0], ["Tl", "2c", 0, 0.5, 0.25], ["Zn", "2b", 0, 0, 0.5], ["S", "4f", 0, 0.5, 0.6005]], "relaxed_in": "r²SCAN", "starting_structure": "a calculated one, made by putting other elements into a structure from the Materials Project or the Crystallography Open Database and relaxing it with the learned potential PET-OMat"}, "values": {"r²SCAN_gap_without_the_coupling_eV": 2.19, "r²SCAN_gap_with_the_coupling_eV": 1.87, "valence_top_at": "zone-boundary point k = (0, 0, 1)", "conduction_bottom_at": "near k = (0.42, 0.42, 0.83)", "valence_spin_splitting_meV": 0, "valence_spin_splitting_coefficient_α_eV_Å": "under 0.05", "conduction_spin_splitting_meV": 310, "conduction_spin_splitting_coefficient_α_eV_Å": 0.94}, "ground_state": {"method": "r²SCAN", "program": "dft", "energy_above_hull_meV_per_atom": 36, "magnetic_order": "none"}, "notes_on_the_results": {"notes": ["Without the coupling, neither edge is a threefold level that lies clear of the other bands, so no split-off energy is given.", "Spins at the valence edge: the band's two branches lie within 1 meV of each other. Near the zone-boundary point k = (0, 0, 1) they have no splitting that is linear in k, or one with a coefficient under 0.05 eV Å. The fit gives about 0.007, which is too small to be resolved here.", "Spins at the conduction edge: the band's two branches lie 313 meV apart. The edge lies 0.189 Å⁻¹ from the zone-boundary point k = (0.5, 0.5, 0), where time reversal makes them meet, and 104 meV lower than the band there. Near that point they part by 2αk, with a linear coefficient α of 0.94 eV Å across [1 1 0] and next to nothing along it. The spins turn the opposite way to k as k goes round the point, in Dresselhaus's pattern. Their component along any one axis makes up at most 56% of their squared length, with each direction of k weighted by its splitting squared. The points that are equivalent to it, or nearly, have other axes, and over them all the share is 44%. Rashba's pattern makes up 0% of the spins' squared length, with the same weights."]}, "run_times": {"this_property": ["r²SCAN+SOC single point with band energies (5 atoms, 100 k-points, with a search for the band edges over many further k-points): 13 s on 16 vCPUs (Intel Xeon)."]}}